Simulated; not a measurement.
{"material": "V₂Ga₅ on Ge(110)", "family": "metallic compounds on silicon and germanium", "design": {"semiconductor": "Ge", "face": "(110)", "contact": "V2Ga5"}, "name": "V₂Ga₅ on Ge(110)", "semiconductor": "Ge", "semiconductor_face": "(110)", "contact": "V2Ga5", "contact_structure": "relaxed from COD 9008112", "contact_space_group": "P4/mbm", "spin": "none, so any magnetic order is left out", "terminating_element": null, "segregated_element": null, "method": "Periodic cells of alternating semiconductor and contact, each with two interfaces and its own orientation of the contact, which takes the strain. The learned potential PET-MAD chose each cell's endings and arrangement. Our DFT code then relaxed all but the semiconductor's middle in r²SCAN (PAW, 480 eV). A barrier joins r²SCAN's Fermi level to the bulk's HSE06 band edges through the electrostatic potential in that middle, with spin–orbit coupling in the valence edge. It and the interface energy are means of the cell's two interfaces. The interface energy is against the bulk semiconductor and the strained contact, whose strain energy is the learned potential's, at the chemical potentials given, which are in the middle of any range that is left free, and against the pure element for any added atoms. That with no reservoir has each cell at the potentials that favour it least, of those that the two crystals allow. A relaxation has settled once its forces are under 0.12 eV/Å and the next step promises under 0.03 eV, or once they are under 0.35 eV/Å and two steps have gained under 0.03 eV.", "check_against_measurements": {"summary": "This method failed its comparison with measurements on such contacts. Against published barriers of 12 compound contacts on Si and Ge, half of them sputtered nitrides and most with one reading, it was 0.30 eV off (root mean square). The difference between two contacts was 0.36 eV off, which is worse than the 0.26 eV of predicting none, and had the right sign in only 7 of 18 pairs that differ by 0.2 eV or more. Three of the nitrides, including the worst miss, had an amorphous layer at the interface, which the calculation lacks, but it fails without them too. SiGe and interface energies are unchecked. So these values are this method's, and aren't known to be a real contact's.", "properties": {}}, "known_limit": "In the comparison with measurements, six of the seven contacts on Ge whose electron barriers were calculated under 0.35 eV measure 0.49 to 0.60 eV. So a low calculated electron barrier on Ge, or a high one for holes, is probably not a real contact's.", "notes": ["every interface is clean and at 0 K; the search lets the outer 3 to 4 Å of each crystal mix, which for a reactive metal can take up most or all of the contact, as that may be only 11 Å thick", "the search is short and can miss the lowest arrangement, and the barriers have no image lowering or band bending", "the k-mesh is shifted to leave out the zone's centre, so states at a band's very edge aren't sampled; a negative barrier means that the Fermi level lies in the band, and its size is rough", "VASP supplied the band edges' small steps from the k-mesh to the true extrema, and the spin–orbit shift"], "caution": "Some of these results are doubtful; see the notes after them.", "electron_barrier_eV": 0.53, "hole_barrier_eV": 0.12, "hse06_band_gap_eV": 0.65, "interface_energy_J_per_m2": 1.02, "interface_energy_with_no_reservoir_J_per_m2": 1.04, "values_are": "means over the cells", "cells_without_a_result": 0, "barrier_standard_error_eV": 0.1, "barrier_standard_error_is": "from these cells' scatter", "chemical_potentials_against_the_elements_eV": {"Ge": 0.0, "V": -0.47, "Ga": -0.19}, "cells": [{"contact_face": "(100)", "contact_strains_percent": [1.7, -5.2], "area_angstrom2": 113.9, "formula": "Ga79Ge131V30", "electron_barrier_eV": 0.63, "hole_barrier_eV": 0.02, "interface_energy_J_per_m2": 1.06, "rough_electron_barriers_at_the_semiconductors_upper_and_lower_faces_from_the_field_in_its_middle_eV": [0.72, 0.54], "k_mesh": [4, 2, 1], "largest_force_eV_per_angstrom": 0.089, "relaxation_settled": true, "thickest_mixed_layer_angstrom": 0.8, "contact_atoms": 109, "contact_atoms_over_3.6_angstrom_from_the_semiconductors": 75, "structure_from_the_learned_potential": {"lattice_angstrom": [[-8.027, 5.676, 0.0], [-4.013, -11.351, 0.0], [-2.256, 0.363, 41.217]], "species": ["V", "V", "V", "V", "V", "Ga", "Ga", "Ga", "Ga", "Ga", "Ga", "Ga", "Ga", "Ga", "Ga", "V", "V", "V", "V", "V", "Ga", "Ga", "Ga", "Ge", "Ge", "Ga", "Ga", "Ge", "Ge", "Ge", "Ge", "Ge", "Ge", "Ge", "Ge", "Ge", "Ge", "Ge", "Ge", "Ge", "Ge", "Ge", "Ge", "Ge", "Ge", "Ge", "Ge", "Ge", "Ge", "Ge", "Ge", "Ge", "Ge", "Ge", "Ge", "Ge", "Ge", "Ge", "Ge", "Ge", "Ge", "Ge", "Ge", "Ge", "Ge", "Ge", "Ge", "Ge", "Ge", "Ge", "Ge", "Ge", "Ge", "Ge", "Ge", "Ge", "Ge", "Ge", "Ge", "Ge", "Ge", "Ge", "Ge", "Ge", "Ge", "Ge", "Ge", "Ge", "Ge", "Ge", "Ge", "Ge", "Ge", "Ge", "Ge", "Ge", "Ge", "Ge", "Ge", "Ge", "Ge", "Ge", "Ge", "Ge", "Ge", "Ge", "Ge", "Ge", "Ge", "Ge", "Ge", "Ge", "Ge", "Ge", "Ge", "Ge", "Ge", "Ge", "Ge", "Ge", "Ge", "Ge", "Ge", "Ge", "Ge", "Ge", "Ge", "Ge", "Ge", "Ge", "Ge", "Ge", "Ge", "Ge", "Ge", "Ge", "Ge", "Ge", "Ge", "Ge", "Ge", "Ge", "Ge", "Ge", "Ge", "Ge", "Ge", "Ge", "Ge", "Ge", "Ge", "Ge", "Ge", "Ge", "Ge", "Ga", "Ge", "Ga", "Ga", "Ga", "Ga", "Ga", "Ga", "Ga", "Ga", "Ga", "Ga", "Ga", "Ga", "Ga", "V", "V", "V", "V", "V", "Ga", "Ga", "Ga", "Ga", "Ga", "Ga", "Ga", "Ga", "Ga", "Ga", "V", "V", "V", "V", "V", "Ga", "Ga", "Ga", "Ga", "Ga", "Ga", "Ga", "Ga", "Ga", "Ga", "Ga", "Ga", "Ga", "Ga", "Ga", "V", "V", "V", "V", "V", "Ga", "Ga", "Ga", "Ga", "Ga", "Ga", "Ga", "Ga", "Ga", "Ga", "V", "V", "V", "V", "V", "Ga", "Ga", "Ga", "Ga", "Ga", "Ga", "Ga", "Ga", "Ga", "Ga", "Ga", "Ga", "Ga", "Ga", "Ga"], "cartesian_positions_angstrom": [[-4.217, -5.879, -15.758], [-6.618, -7.035, -15.738], [-1.858, -4.801, -15.732], [-7.416, 2.069, -15.622], [-5.044, 3.138, -15.598], [-6.271, -4.385, -15.386], [-1.449, -2.163, -15.269], [-8.636, -5.608, -15.254], [-7.05, 4.64, -15.242], [-3.863, -3.295, -15.192], [-10.253, -1.656, -14.794], [-4.572, -8.4, -14.764], [-3.061, 1.734, -14.739], [-7.906, -0.467, -14.667], [-5.488, 0.662, -14.597], [-3.446, -0.813, -14.531], [-0.946, 0.425, -14.368], [-5.845, -1.928, -14.242], [-10.516, -4.258, -14.252], [-8.244, -3.151, -14.151], [-5.631, -6.126, -13.456], [-3.126, -5.214, -13.404], [-8.688, 1.645, -13.37], [-7.805, -7.631, -13.274], [-6.404, 2.885, -13.007], [-1.728, -1.204, -12.685], [-8.608, -5.331, -12.529], [-11.338, -6.077, -12.49], [-6.226, -3.786, -12.519], [-5.753, -9.022, -12.367], [-4.272, -1.595, -12.23], [-7.833, -1.326, -12.238], [-9.975, -2.848, -12.102], [-3.946, -7.094, -11.796], [-2.491, -3.382, -11.784], [-5.996, 1.586, -10.439], [-4.116, -0.069, -10.213], [-2.025, 1.292, -10.124], [-7.887, -0.001, -10.098], [-11.916, -5.603, -10.062], [-8.095, -5.591, -10.05], [-6.052, -4.256, -10.049], [-9.991, -4.073, -9.897], [-4.098, -5.747, -9.787], [-2.005, -4.475, -9.741], [-6.014, 2.744, -8.156], [-6.096, -8.595, -8.089], [-8.077, -7.113, -8.081], [-4.022, -1.376, -8.08], [-7.958, 4.253, -8.076], [-5.991, -2.834, -8.039], [-7.958, -1.388, -8.038], [-1.984, -2.79, -7.985], [-10.016, -2.726, -7.921], [-4.1, -7.191, -7.894], [-6.02, -4.257, -6.02], [-6.02, 1.419, -6.02], [-2.007, -4.257, -6.02], [-2.007, 1.419, -6.02], [-10.033, -4.257, -6.02], [-4.013, 0.0, -6.02], [-8.027, -5.676, -6.02], [0.0, 0.0, -6.02], [-4.013, -5.676, -6.02], [-8.027, 0.0, -6.02], [-4.013, -1.419, -4.013], [-8.027, -7.095, -4.013], [-8.027, 4.257, -4.013], [-4.013, -7.095, -4.013], [-8.027, -1.419, -4.013], [-6.02, -8.514, -4.013], [-6.02, -2.838, -4.013], [-10.033, -2.838, -4.013], [-2.007, -2.838, -4.013], [-6.02, 2.838, -4.013], [-2.007, 1.419, -2.007], [-6.02, -4.257, -2.007], [-10.033, -4.257, -2.007], [-2.007, -4.257, -2.007], [-6.02, 1.419, -2.007], [-4.013, -5.676, -2.007], [-4.013, 0.0, -2.007], [-8.027, 0.0, -2.007], [0.0, 0.0, -2.007], [-8.027, -5.676, -2.007], [-4.013, -7.095, 0.0], [-4.013, -1.419, 0.0], [-8.027, -1.419, 0.0], [-8.027, 4.257, 0.0], [-8.027, -7.095, 0.0], [-2.007, -2.838, 0.0], [-6.02, -8.514, 0.0], [-6.02, 2.838, 0.0], [-10.033, -2.838, 0.0], [-6.02, -2.838, 0.0], [-2.007, -4.257, 2.007], [-2.007, 1.419, 2.007], [-6.02, 1.419, 2.007], [-10.033, -4.257, 2.007], [-6.02, -4.257, 2.007], [0.0, 0.0, 2.007], [-4.013, -5.676, 2.007], [-8.027, -5.676, 2.007], [-8.027, 0.0, 2.007], [-4.013, 0.0, 2.007], [-8.027, 4.257, 4.013], [-4.013, -7.095, 4.013], [-8.027, -7.095, 4.013], [-8.027, -1.419, 4.013], [-4.013, -1.419, 4.013], [-10.033, -2.838, 4.013], [-2.007, -2.838, 4.013], [-6.02, -2.838, 4.013], [-6.02, 2.838, 4.013], [-6.02, -8.514, 4.013], [-10.033, -4.257, 6.02], [-2.007, -4.257, 6.02], [-6.02, -4.257, 6.02], [-6.02, 1.419, 6.02], [-2.007, 1.419, 6.02], [-8.027, 0.0, 6.02], [0.0, 0.0, 6.02], [-4.013, 0.0, 6.02], [-8.027, -5.676, 6.02], [-4.013, -5.676, 6.02], [-6.003, -8.484, 7.98], [-4.02, -1.453, 7.991], [-8.025, -1.419, 8.022], [-10.055, -2.826, 8.02], [-8.009, -7.068, 8.035], [-8.045, 4.23, 8.048], [-6.011, 2.838, 8.06], [-6.014, -2.859, 8.062], [-4.013, -7.048, 8.074], [-2.024, -2.889, 8.077], [-2.027, 1.39, 9.905], [-4.013, -0.036, 9.963], [-10.07, -4.304, 9.977], [-8.035, 0.025, 10.008], [-7.974, -5.577, 9.995], [-0.038, -0.047, 10.075], [-6.001, 1.42, 10.095], [-2.051, -4.264, 10.161], [-5.944, -4.179, 10.167], [-4.037, -5.757, 10.207], [-8.056, -1.529, 11.881], [-6.212, -8.689, 11.957], [-7.997, -7.012, 11.936], [-10.036, -2.997, 12.013], [-5.975, 2.915, 12.092], [-3.901, -1.204, 12.118], [-8.035, 4.278, 12.179], [-4.12, -7.31, 12.227], [-2.062, -2.856, 12.235], [-5.916, -2.729, 12.253], [-3.194, 0.862, 13.412], [-8.648, -0.303, 13.868], [-9.78, -4.26, 14.149], [-7.707, -6.123, 14.197], [-5.856, -4.121, 14.328], [-2.593, -4.107, 14.378], [-7.434, 5.125, 14.485], [-4.261, -6.292, 14.533], [-5.542, 2.762, 14.568], [-8.075, 1.953, 14.801], [-3.802, -8.779, 15.402], [-9.421, -2.003, 15.511], [-1.953, 1.271, 15.513], [-6.882, -0.72, 15.543], [-4.572, 0.507, 15.536], [-6.476, -5.546, 16.401], [-8.954, -6.666, 16.393], [-4.083, -4.441, 16.465], [-7.252, 3.531, 16.555], [-1.695, -3.319, 16.724], [-3.724, -1.824, 16.733], [-8.526, -4.069, 16.762], [-6.145, -2.938, 16.779], [-1.322, -0.773, 16.83], [-10.95, -5.18, 16.938], [-6.914, -8.064, 17.098], [-10.135, -0.121, 17.345], [-4.512, -6.933, 17.292], [-7.715, 1.028, 17.461], [-5.278, 2.208, 17.451], [-5.647, -0.418, 17.8], [-8.104, -1.57, 17.88], [-10.514, -2.676, 17.912], [-4.901, -9.482, 17.865], [-3.248, 0.735, 17.855], [-2.968, -3.668, 18.892], [-5.351, -4.798, 18.81], [-7.716, -5.962, 18.781], [-6.117, 4.308, 18.861], [-8.534, 3.15, 18.924], [-3.846, -1.283, 19.401], [-6.253, -2.413, 19.401], [-8.67, -3.581, 19.396], [-11.122, -4.676, 19.48], [-1.456, -0.143, 19.437], [-4.83, 1.092, 19.954], [-7.248, -0.046, 19.96], [-9.658, -1.185, 19.976], [-4.048, -7.982, 19.983], [-6.462, -9.098, 19.931], [-4.485, -3.266, 21.033], [-6.878, -4.406, 21.002], [-9.281, -5.544, 21.001], [-7.7, 4.68, 21.068], [-2.081, -2.116, 21.089], [-2.436, -4.737, 21.351], [-4.831, -5.871, 21.331], [-7.237, -7.015, 21.295], [-5.647, 3.213, 21.334], [-8.068, 2.077, 21.372], [-4.056, -0.76, 22.003], [-6.453, -1.896, 22.008], [-8.846, -3.031, 21.988], [-11.246, -4.172, 22.051], [-1.638, 0.377, 22.03], [-6.1, 0.724, 22.293], [-8.502, -0.433, 22.347], [-2.858, -7.246, 22.358], [-5.285, -8.385, 22.333], [-3.69, 1.838, 22.316], [-3.242, -2.864, 23.427], [-5.64, -4.009, 23.38], [-8.039, -5.148, 23.354], [-10.46, -6.279, 23.409], [-0.828, -1.733, 23.443], [-5.505, 2.694, 23.921], [-7.892, 1.559, 23.962], [-2.262, -5.235, 23.943], [-4.678, -6.403, 23.892], [-7.093, -7.526, 23.884], [-4.497, 0.308, 24.461], [-6.961, -0.811, 24.488], [-9.35, -1.934, 24.538], [-3.686, -8.803, 24.526], [-6.097, -9.902, 24.514]]}, "structure_relaxed_in_r2scan": {"lattice_angstrom": [[-8.027, 5.676, 0.0], [-4.013, -11.351, 0.0], [-2.236, 0.36, 41.157]], "species": ["V", "V", "V", "V", "V", "Ga", "Ga", "Ga", "Ga", "Ga", "Ga", "Ga", "Ga", "Ga", "Ga", "V", "V", "V", "V", "V", "Ga", "Ga", "Ga", "Ge", "Ge", "Ga", "Ga", "Ge", "Ge", "Ge", "Ge", "Ge", "Ge", "Ge", "Ge", "Ge", "Ge", "Ge", "Ge", "Ge", "Ge", "Ge", "Ge", "Ge", "Ge", "Ge", "Ge", "Ge", "Ge", "Ge", "Ge", "Ge", "Ge", "Ge", "Ge", "Ge", "Ge", "Ge", "Ge", "Ge", "Ge", "Ge", "Ge", "Ge", "Ge", "Ge", "Ge", "Ge", "Ge", "Ge", "Ge", "Ge", "Ge", "Ge", "Ge", "Ge", "Ge", "Ge", "Ge", "Ge", "Ge", "Ge", "Ge", "Ge", "Ge", "Ge", "Ge", "Ge", "Ge", "Ge", "Ge", "Ge", "Ge", "Ge", "Ge", "Ge", "Ge", "Ge", "Ge", "Ge", "Ge", "Ge", "Ge", "Ge", "Ge", "Ge", "Ge", "Ge", "Ge", "Ge", "Ge", "Ge", "Ge", "Ge", "Ge", "Ge", "Ge", "Ge", "Ge", "Ge", "Ge", "Ge", "Ge", "Ge", "Ge", "Ge", "Ge", "Ge", "Ge", "Ge", "Ge", "Ge", "Ge", "Ge", "Ge", "Ge", "Ge", "Ge", "Ge", "Ge", "Ge", "Ge", "Ge", "Ge", "Ge", "Ge", "Ge", "Ge", "Ge", "Ge", "Ge", "Ge", "Ge", "Ge", "Ge", "Ga", "Ge", "Ga", "Ga", "Ga", "Ga", "Ga", "Ga", "Ga", "Ga", "Ga", "Ga", "Ga", "Ga", "Ga", "V", "V", "V", "V", "V", "Ga", "Ga", "Ga", "Ga", "Ga", "Ga", "Ga", "Ga", "Ga", "Ga", "V", "V", "V", "V", "V", "Ga", "Ga", "Ga", "Ga", "Ga", "Ga", "Ga", "Ga", "Ga", "Ga", "Ga", "Ga", "Ga", "Ga", "Ga", "V", "V", "V", "V", "V", "Ga", "Ga", "Ga", "Ga", "Ga", "Ga", "Ga", "Ga", "Ga", "Ga", "V", "V", "V", "V", "V", "Ga", "Ga", "Ga", "Ga", "Ga", "Ga", "Ga", "Ga", "Ga", "Ga", "Ga", "Ga", "Ga", "Ga", "Ga"], "cartesian_positions_angstrom": [[-4.262, -5.884, -15.729], [-6.65, -7.042, -15.706], [-1.872, -4.785, -15.689], [-7.459, 2.043, -15.585], [-5.057, 3.146, -15.584], [-6.316, -4.388, -15.365], [-1.475, -2.193, -15.209], [-8.685, -5.611, -15.223], [-7.092, 4.634, -15.247], [-3.908, -3.302, -15.182], [-10.284, -1.677, -14.748], [-4.62, -8.409, -14.752], [-3.104, 1.725, -14.737], [-7.926, -0.5, -14.672], [-5.52, 0.638, -14.557], [-3.484, -0.814, -14.502], [-1.013, 0.411, -14.307], [-5.869, -1.947, -14.189], [-10.593, -4.289, -14.21], [-8.269, -3.156, -14.101], [-5.686, -6.087, -13.424], [-3.176, -5.232, -13.372], [-8.677, 1.526, -13.29], [-7.795, -7.64, -13.274], [-6.45, 2.895, -13.011], [-1.788, -1.23, -12.626], [-8.615, -5.376, -12.462], [-11.39, -6.093, -12.453], [-6.29, -3.764, -12.441], [-5.784, -9.127, -12.37], [-4.349, -1.584, -12.192], [-7.88, -1.285, -12.213], [-9.994, -2.91, -12.049], [-3.95, -7.131, -11.793], [-2.548, -3.397, -11.768], [-6.006, 1.575, -10.408], [-4.108, -0.06, -10.188], [-1.987, 1.287, -10.078], [-7.898, -0.017, -10.058], [-11.883, -5.605, -10.029], [-8.095, -5.598, -9.994], [-6.054, -4.274, -10.007], [-9.972, -4.08, -9.829], [-4.096, -5.756, -9.795], [-2.005, -4.493, -9.74], [-6.019, 2.75, -8.142], [-6.092, -8.589, -8.067], [-8.079, -7.13, -8.062], [-4.016, -1.382, -8.069], [-7.964, 4.242, -8.062], [-5.985, -2.83, -8.024], [-7.949, -1.393, -8.012], [-1.985, -2.8, -7.991], [-10.016, -2.699, -7.896], [-4.104, -7.186, -7.89], [-6.02, -4.257, -6.02], [-6.02, 1.419, -6.02], [-2.007, -4.257, -6.02], [-2.007, 1.419, -6.02], [-10.033, -4.257, -6.02], [-4.013, 0.0, -6.02], [-8.027, -5.676, -6.02], [0.0, 0.0, -6.02], [-4.013, -5.676, -6.02], [-8.027, 0.0, -6.02], [-4.013, -1.419, -4.013], [-8.027, -7.095, -4.013], [-8.027, 4.257, -4.013], [-4.013, -7.095, -4.013], [-8.027, -1.419, -4.013], [-6.02, -8.514, -4.013], [-6.02, -2.838, -4.013], [-10.033, -2.838, -4.013], [-2.007, -2.838, -4.013], [-6.02, 2.838, -4.013], [-2.007, 1.419, -2.007], [-6.02, -4.257, -2.007], [-10.033, -4.257, -2.007], [-2.007, -4.257, -2.007], [-6.02, 1.419, -2.007], [-4.013, -5.676, -2.007], [-4.013, 0.0, -2.007], [-8.027, 0.0, -2.007], [0.0, 0.0, -2.007], [-8.027, -5.676, -2.007], [-4.013, -7.095, 0.0], [-4.013, -1.419, 0.0], [-8.027, -1.419, 0.0], [-8.027, 4.257, 0.0], [-8.027, -7.095, 0.0], [-2.007, -2.838, 0.0], [-6.02, -8.514, 0.0], [-6.02, 2.838, 0.0], [-10.033, -2.838, 0.0], [-6.02, -2.838, 0.0], [-2.007, -4.257, 2.007], [-2.007, 1.419, 2.007], [-6.02, 1.419, 2.007], [-10.033, -4.257, 2.007], [-6.02, -4.257, 2.007], [0.0, 0.0, 2.007], [-4.013, -5.676, 2.007], [-8.027, -5.676, 2.007], [-8.027, 0.0, 2.007], [-4.013, 0.0, 2.007], [-8.027, 4.257, 4.013], [-4.013, -7.095, 4.013], [-8.027, -7.095, 4.013], [-8.027, -1.419, 4.013], [-4.013, -1.419, 4.013], [-10.033, -2.838, 4.013], [-2.007, -2.838, 4.013], [-6.02, -2.838, 4.013], [-6.02, 2.838, 4.013], [-6.02, -8.514, 4.013], [-10.033, -4.257, 6.02], [-2.007, -4.257, 6.02], [-6.02, -4.257, 6.02], [-6.02, 1.419, 6.02], [-2.007, 1.419, 6.02], [-8.027, 0.0, 6.02], [0.0, 0.0, 6.02], [-4.013, 0.0, 6.02], [-8.027, -5.676, 6.02], [-4.013, -5.676, 6.02], [-6.001, -8.477, 7.978], [-4.009, -1.447, 7.985], [-8.018, -1.416, 8.02], [-10.042, -2.82, 8.01], [-8.008, -7.067, 8.027], [-8.039, 4.224, 8.04], [-6.005, 2.844, 8.054], [-6.002, -2.841, 8.042], [-4.004, -7.06, 8.057], [-2.015, -2.882, 8.069], [-2.013, 1.402, 9.905], [-4.0, -0.019, 9.948], [-10.063, -4.294, 9.962], [-8.018, 0.033, 10.004], [-7.959, -5.553, 9.966], [-0.031, -0.026, 10.041], [-5.986, 1.418, 10.075], [-2.033, -4.267, 10.145], [-5.925, -4.176, 10.119], [-4.027, -5.75, 10.166], [-8.049, -1.549, 11.853], [-6.198, -8.667, 11.953], [-7.982, -6.996, 11.89], [-10.051, -2.972, 11.986], [-5.958, 2.941, 12.037], [-3.913, -1.218, 12.082], [-8.014, 4.296, 12.128], [-4.119, -7.26, 12.21], [-2.048, -2.841, 12.207], [-5.924, -2.748, 12.201], [-3.2, 0.852, 13.374], [-8.576, -0.348, 13.864], [-9.788, -4.212, 14.132], [-7.748, -6.137, 14.163], [-5.872, -4.094, 14.308], [-2.633, -4.07, 14.346], [-7.334, 5.102, 14.437], [-4.328, -6.269, 14.514], [-5.622, 2.784, 14.521], [-8.101, 1.912, 14.766], [-3.826, -8.74, 15.429], [-9.443, -2.003, 15.476], [-1.974, 1.299, 15.474], [-6.848, -0.799, 15.529], [-4.607, 0.541, 15.501], [-6.495, -5.567, 16.357], [-8.948, -6.664, 16.352], [-4.057, -4.419, 16.441], [-7.305, 3.501, 16.527], [-1.702, -3.286, 16.69], [-3.738, -1.821, 16.719], [-8.548, -4.061, 16.679], [-6.149, -2.97, 16.752], [-1.328, -0.745, 16.81], [-10.968, -5.176, 16.867], [-6.929, -8.052, 17.109], [-10.14, -0.106, 17.31], [-4.525, -6.903, 17.293], [-7.73, 1.024, 17.419], [-5.296, 2.221, 17.392], [-5.671, -0.404, 17.776], [-8.122, -1.545, 17.844], [-10.545, -2.649, 17.876], [-4.924, -9.471, 17.828], [-3.287, 0.749, 17.831], [-2.953, -3.696, 18.878], [-5.358, -4.804, 18.774], [-7.737, -5.944, 18.745], [-6.142, 4.317, 18.814], [-8.532, 3.122, 18.899], [-3.862, -1.319, 19.366], [-6.28, -2.44, 19.362], [-8.705, -3.586, 19.35], [-11.147, -4.683, 19.443], [-1.482, -0.168, 19.409], [-4.851, 1.05, 19.933], [-7.269, -0.077, 19.936], [-9.684, -1.2, 19.94], [-4.069, -7.991, 19.931], [-6.475, -9.13, 19.908], [-4.499, -3.312, 20.996], [-6.903, -4.449, 20.947], [-9.289, -5.601, 20.929], [-7.709, 4.627, 21.005], [-2.091, -2.161, 21.035], [-2.459, -4.764, 21.333], [-4.866, -5.9, 21.316], [-7.261, -7.041, 21.283], [-5.666, 3.178, 21.312], [-8.083, 2.044, 21.36], [-4.063, -0.802, 21.975], [-6.48, -1.938, 21.973], [-8.873, -3.072, 21.961], [-11.265, -4.218, 22.034], [-1.643, 0.334, 22.014], [-6.096, 0.686, 22.261], [-8.515, -0.46, 22.294], [-2.885, -7.281, 22.297], [-5.305, -8.403, 22.257], [-3.694, 1.806, 22.276], [-3.261, -2.89, 23.397], [-5.668, -4.035, 23.358], [-8.077, -5.172, 23.333], [-10.504, -6.29, 23.388], [-0.866, -1.75, 23.422], [-5.507, 2.678, 23.881], [-7.881, 1.526, 23.956], [-2.278, -5.266, 23.91], [-4.683, -6.442, 23.88], [-7.103, -7.553, 23.849], [-4.488, 0.266, 24.426], [-6.949, -0.863, 24.437], [-9.359, -1.969, 24.486], [-3.691, -8.843, 24.487], [-6.089, -9.951, 24.456]]}}, {"contact_face": "(110)", "contact_strains_percent": [6.9, -4.4], "area_angstrom2": 68.3, "formula": "Ga60Ge78V24", "electron_barrier_eV": 0.43, "hole_barrier_eV": 0.22, "interface_energy_J_per_m2": 0.97, "k_mesh": [6, 2, 1], "largest_force_eV_per_angstrom": 0.086, "relaxation_settled": true, "thickest_mixed_layer_angstrom": 0.0, "contact_atoms": 84, "contact_atoms_over_3.6_angstrom_from_the_semiconductors": 64, "structure_from_the_learned_potential": {"lattice_angstrom": [[0.0, 5.676, 0.0], [-12.04, 0.0, 0.0], [-4.029, -0.02, 45.228]], "species": ["Ga", "Ga", "Ga", "Ga", "V", "V", "V", "V", "Ga", "Ga", "Ga", "Ga", "Ga", "Ga", "Ga", "Ga", "V", "V", "Ge", "Ge", "Ge", "Ge", "Ge", "Ge", "Ge", "Ge", "Ge", "Ge", "Ge", "Ge", "Ge", "Ge", "Ge", "Ge", "Ge", "Ge", "Ge", "Ge", "Ge", "Ge", "Ge", "Ge", "Ge", "Ge", "Ge", "Ge", "Ge", "Ge", "Ge", "Ge", "Ge", "Ge", "Ge", "Ge", "Ge", "Ge", "Ge", "Ge", "Ge", "Ge", "Ge", "Ge", "Ge", "Ge", "Ge", "Ge", "Ge", "Ge", "Ge", "Ge", "Ge", "Ge", "Ge", "Ge", "Ge", "Ge", "Ge", "Ge", "Ge", "Ge", "Ge", "Ge", "Ge", "Ge", "Ge", "Ge", "Ge", "Ge", "Ge", "Ge", "Ge", "Ge", "Ge", "Ge", "Ge", "Ge", "V", "V", "Ga", "Ga", "Ga", "Ga", "Ga", "Ga", "Ga", "Ga", "V", "V", "V", "V", "Ga", "Ga", "Ga", "Ga", "Ga", "Ga", "Ga", "Ga", "Ga", "Ga", "Ga", "Ga", "V", "V", "V", "V", "Ga", "Ga", "Ga", "Ga", "Ga", "Ga", "Ga", "Ga", "V", "V", "Ga", "Ga", "Ga", "Ga", "V", "V", "Ga", "Ga", "Ga", "Ga", "Ga", "Ga", "Ga", "Ga", "V", "V", "V", "V", "Ga", "Ga", "Ga", "Ga", "Ga", "Ga", "Ga", "Ga"], "cartesian_positions_angstrom": [[-1.986, 2.152, -16.368], [-8.007, 4.977, -16.407], [-8.01, 2.104, -16.355], [-1.99, 4.909, -16.303], [-4.173, 3.521, -16.379], [-11.843, 3.527, -16.378], [-4.161, 0.735, -16.386], [-11.857, 0.73, -16.386], [-5.87, 4.959, -14.926], [-10.146, 4.958, -14.926], [-5.904, 2.098, -14.85], [-10.111, 2.09, -14.846], [-3.408, 2.136, -14.161], [-0.557, 2.147, -14.154], [-3.361, 5.169, -14.16], [-0.619, 5.181, -14.158], [-8.009, 3.574, -14.153], [-8.006, 0.55, -14.147], [-6.131, 2.774, -12.27], [-9.919, 2.781, -12.276], [-4.052, 4.196, -12.041], [-11.994, 4.202, -12.039], [-2.002, 2.719, -12.015], [-8.017, 4.653, -12.044], [-10.01, 1.464, -10.131], [-6.039, 1.462, -10.125], [-2.005, 1.295, -10.042], [-4.062, 5.643, -10.048], [-11.986, 5.646, -10.044], [-8.025, 0.055, -9.917], [-2.005, 2.815, -8.068], [-10.041, 2.824, -8.055], [-6.009, 2.826, -8.053], [-4.018, 4.255, -8.025], [0.009, 4.254, -8.025], [-8.025, 4.226, -7.993], [-2.007, 1.419, -6.02], [-10.033, 1.419, -6.02], [-6.02, 1.419, -6.02], [0.0, 0.0, -6.02], [-8.027, 0.0, -6.02], [-4.013, 0.0, -6.02], [0.0, 4.257, -4.013], [-8.027, 4.257, -4.013], [-4.013, 4.257, -4.013], [-10.033, 2.838, -4.013], [-6.02, 2.838, -4.013], [-2.007, 2.838, -4.013], [-10.033, 1.419, -2.007], [-6.02, 1.419, -2.007], [-2.007, 1.419, -2.007], [-8.027, 0.0, -2.007], [-4.013, 0.0, -2.007], [0.0, 0.0, -2.007], [-8.027, 4.257, 0.0], [-4.013, 4.257, 0.0], [0.0, 4.257, 0.0], [-6.02, 2.838, 0.0], [-2.007, 2.838, 0.0], [-10.033, 2.838, 0.0], [-6.02, 1.419, 2.007], [-2.007, 1.419, 2.007], [-10.033, 1.419, 2.007], [-4.013, 0.0, 2.007], [0.0, 0.0, 2.007], [-8.027, 0.0, 2.007], [-4.013, 4.257, 4.013], [0.0, 4.257, 4.013], [-8.027, 4.257, 4.013], [-2.007, 2.838, 4.013], [-10.033, 2.838, 4.013], [-6.02, 2.838, 4.013], [-2.007, 1.419, 6.02], [-10.033, 1.419, 6.02], [-6.02, 1.419, 6.02], [0.0, 0.0, 6.02], [-8.027, 0.0, 6.02], [-4.013, 0.0, 6.02], [-0.002, 4.225, 7.991], [-4.008, 4.255, 8.024], [-8.035, 4.254, 8.024], [-2.019, 2.825, 8.053], [-10.025, 2.825, 8.053], [-6.022, 2.815, 8.067], [-0.004, 0.055, 9.913], [-3.966, 5.646, 10.044], [-8.08, 5.64, 10.046], [-6.025, 1.294, 10.04], [-10.056, 1.458, 10.123], [-1.989, 1.462, 10.124], [0.001, 4.647, 12.038], [-6.021, 2.717, 12.011], [-3.978, 4.195, 12.033], [-8.073, 4.188, 12.038], [-1.899, 2.782, 12.268], [-10.153, 2.774, 12.268], [0.0, 0.539, 14.142], [-0.002, 3.574, 14.15], [-7.392, 5.183, 14.148], [-4.647, 5.177, 14.151], [-4.596, 2.139, 14.154], [-7.446, 2.147, 14.157], [-2.103, 2.082, 14.836], [-9.939, 2.084, 14.841], [-2.141, 4.952, 14.92], [-9.903, 4.95, 14.925], [-3.849, 0.726, 16.382], [-8.197, 0.727, 16.382], [-3.836, 3.507, 16.372], [-8.208, 3.51, 16.373], [-6.023, 4.897, 16.291], [-0.003, 2.097, 16.349], [-6.022, 2.14, 16.363], [-0.003, 4.965, 16.404], [-2.133, 2.119, 17.826], [-2.147, 4.955, 17.821], [-9.911, 2.124, 17.826], [-9.897, 4.959, 17.821], [-7.406, 2.125, 18.587], [-7.4, 4.963, 18.569], [-4.637, 2.13, 18.586], [-4.643, 4.968, 18.569], [-0.002, 0.712, 18.608], [-0.002, 3.528, 18.602], [-6.021, 0.7, 20.369], [-6.021, 3.551, 20.369], [-10.65, 2.118, 20.398], [-10.65, 4.953, 20.388], [-1.386, 2.124, 20.398], [-1.386, 4.959, 20.388], [-3.883, 2.121, 21.163], [-3.881, 4.959, 21.162], [-8.157, 2.122, 21.165], [-8.159, 4.961, 21.164], [-2.162, 0.7, 22.61], [-2.162, 3.541, 22.61], [-0.001, 2.12, 22.611], [-0.001, 4.959, 22.611], [-6.02, 2.127, 22.61], [-6.02, 4.965, 22.61], [-9.88, 0.699, 22.612], [-9.88, 3.54, 22.613], [-8.157, 2.119, 24.057], [-8.158, 4.957, 24.057], [-3.882, 2.123, 24.057], [-3.88, 4.962, 24.057], [-1.388, 2.112, 24.825], [-1.388, 4.947, 24.835], [-10.651, 2.118, 24.824], [-10.651, 4.953, 24.834], [-6.019, 0.696, 24.851], [-6.019, 3.546, 24.851], [0.002, 0.704, 26.614], [0.002, 3.52, 26.623], [-4.632, 2.119, 26.635], [-4.638, 4.956, 26.65], [-7.399, 2.124, 26.636], [-7.395, 4.962, 26.651], [-9.905, 2.109, 27.396], [-9.892, 4.945, 27.4], [-2.131, 2.111, 27.398], [-2.141, 4.948, 27.403]]}, "structure_relaxed_in_r2scan": {"lattice_angstrom": [[0.0, 5.676, 0.0], [-12.04, 0.0, 0.0], [-4.025, -0.032, 45.249]], "species": ["Ga", "Ga", "Ga", "Ga", "V", "V", "V", "V", "Ga", "Ga", "Ga", "Ga", "Ga", "Ga", "Ga", "Ga", "V", "V", "Ge", "Ge", "Ge", "Ge", "Ge", "Ge", "Ge", "Ge", "Ge", "Ge", "Ge", "Ge", "Ge", "Ge", "Ge", "Ge", "Ge", "Ge", "Ge", "Ge", "Ge", "Ge", "Ge", "Ge", "Ge", "Ge", "Ge", "Ge", "Ge", "Ge", "Ge", "Ge", "Ge", "Ge", "Ge", "Ge", "Ge", "Ge", "Ge", "Ge", "Ge", "Ge", "Ge", "Ge", "Ge", "Ge", "Ge", "Ge", "Ge", "Ge", "Ge", "Ge", "Ge", "Ge", "Ge", "Ge", "Ge", "Ge", "Ge", "Ge", "Ge", "Ge", "Ge", "Ge", "Ge", "Ge", "Ge", "Ge", "Ge", "Ge", "Ge", "Ge", "Ge", "Ge", "Ge", "Ge", "Ge", "Ge", "V", "V", "Ga", "Ga", "Ga", "Ga", "Ga", "Ga", "Ga", "Ga", "V", "V", "V", "V", "Ga", "Ga", "Ga", "Ga", "Ga", "Ga", "Ga", "Ga", "Ga", "Ga", "Ga", "Ga", "V", "V", "V", "V", "Ga", "Ga", "Ga", "Ga", "Ga", "Ga", "Ga", "Ga", "V", "V", "Ga", "Ga", "Ga", "Ga", "V", "V", "Ga", "Ga", "Ga", "Ga", "Ga", "Ga", "Ga", "Ga", "V", "V", "V", "V", "Ga", "Ga", "Ga", "Ga", "Ga", "Ga", "Ga", "Ga"], "cartesian_positions_angstrom": [[-1.993, 2.174, -16.354], [-8.013, 4.979, -16.359], [-8.014, 2.15, -16.337], [-1.993, 4.924, -16.286], [-4.19, 3.542, -16.345], [-11.837, 3.54, -16.346], [-4.17, 0.756, -16.4], [-11.857, 0.757, -16.4], [-5.883, 5.007, -14.85], [-10.144, 5.009, -14.853], [-5.894, 2.103, -14.836], [-10.132, 2.098, -14.833], [-3.421, 2.132, -14.183], [-0.562, 2.137, -14.18], [-3.368, 5.176, -14.147], [-0.62, 5.18, -14.147], [-8.018, 3.533, -14.093], [-8.011, 0.659, -14.075], [-6.161, 2.755, -12.258], [-9.896, 2.761, -12.261], [-4.075, 4.193, -12.041], [-11.978, 4.198, -12.036], [-2.005, 2.73, -12.024], [-8.023, 4.696, -12.032], [-10.009, 1.46, -10.112], [-6.043, 1.458, -10.11], [-2.007, 1.298, -10.048], [-4.064, 5.641, -10.044], [-11.99, 5.645, -10.04], [-8.027, 0.048, -9.875], [-2.007, 2.817, -8.071], [-10.049, 2.824, -8.046], [-6.003, 2.824, -8.045], [-4.019, 4.256, -8.025], [0.006, 4.255, -8.025], [-8.026, 4.208, -7.973], [-2.007, 1.419, -6.02], [-10.033, 1.419, -6.02], [-6.02, 1.419, -6.02], [0.0, 0.0, -6.02], [-8.027, 0.0, -6.02], [-4.013, 0.0, -6.02], [0.0, 4.257, -4.013], [-8.027, 4.257, -4.013], [-4.013, 4.257, -4.013], [-10.033, 2.838, -4.013], [-6.02, 2.838, -4.013], [-2.007, 2.838, -4.013], [-10.033, 1.419, -2.007], [-6.02, 1.419, -2.007], [-2.007, 1.419, -2.007], [-8.027, 0.0, -2.007], [-4.013, 0.0, -2.007], [0.0, 0.0, -2.007], [-8.027, 4.257, 0.0], [-4.013, 4.257, 0.0], [0.0, 4.257, 0.0], [-6.02, 2.838, 0.0], [-2.007, 2.838, 0.0], [-10.033, 2.838, 0.0], [-6.02, 1.419, 2.007], [-2.007, 1.419, 2.007], [-10.033, 1.419, 2.007], [-4.013, 0.0, 2.007], [0.0, 0.0, 2.007], [-8.027, 0.0, 2.007], [-4.013, 4.257, 4.013], [0.0, 4.257, 4.013], [-8.027, 4.257, 4.013], [-2.007, 2.838, 4.013], [-10.033, 2.838, 4.013], [-6.02, 2.838, 4.013], [-2.007, 1.419, 6.02], [-10.033, 1.419, 6.02], [-6.02, 1.419, 6.02], [0.0, 0.0, 6.02], [-8.027, 0.0, 6.02], [-4.013, 0.0, 6.02], [-0.002, 4.205, 7.971], [-4.009, 4.253, 8.022], [-8.034, 4.252, 8.022], [-2.024, 2.822, 8.044], [-10.019, 2.823, 8.043], [-6.021, 2.816, 8.068], [-0.002, 0.044, 9.871], [-3.966, 5.641, 10.037], [-8.078, 5.638, 10.038], [-6.023, 1.293, 10.042], [-10.058, 1.453, 10.106], [-1.985, 1.454, 10.108], [0.002, 4.686, 12.024], [-6.021, 2.722, 12.017], [-3.956, 4.191, 12.029], [-8.09, 4.188, 12.031], [-1.874, 2.754, 12.253], [-10.173, 2.751, 12.251], [0.001, 0.644, 14.067], [-0.001, 3.52, 14.084], [-7.395, 5.168, 14.138], [-4.646, 5.168, 14.138], [-4.588, 2.125, 14.171], [-7.45, 2.124, 14.172], [-2.119, 2.086, 14.823], [-9.921, 2.088, 14.825], [-2.129, 4.995, 14.843], [-9.91, 4.996, 14.842], [-3.844, 0.738, 16.388], [-8.196, 0.739, 16.388], [-3.824, 3.526, 16.335], [-8.216, 3.526, 16.334], [-6.02, 4.907, 16.275], [-0.001, 2.133, 16.327], [-6.019, 2.158, 16.342], [0.0, 4.962, 16.349], [-2.14, 2.127, 17.837], [-2.13, 4.974, 17.8], [-9.9, 2.127, 17.836], [-9.91, 4.974, 17.8], [-7.405, 2.139, 18.581], [-7.41, 4.974, 18.563], [-4.634, 2.139, 18.581], [-4.63, 4.974, 18.562], [-0.0, 0.728, 18.602], [0.0, 3.532, 18.596], [-6.019, 0.702, 20.36], [-6.02, 3.557, 20.354], [-10.644, 2.123, 20.39], [-10.646, 4.963, 20.377], [-1.395, 2.123, 20.39], [-1.392, 4.962, 20.377], [-3.876, 2.124, 21.141], [-3.878, 4.964, 21.143], [-8.162, 2.124, 21.142], [-8.161, 4.964, 21.144], [-2.175, 0.697, 22.618], [-2.177, 3.544, 22.617], [0.0, 2.126, 22.617], [0.001, 4.957, 22.617], [-6.018, 2.131, 22.617], [-6.019, 4.962, 22.617], [-9.864, 0.698, 22.617], [-9.862, 3.543, 22.617], [-8.161, 2.122, 24.092], [-8.16, 4.962, 24.091], [-3.877, 2.122, 24.093], [-3.878, 4.962, 24.091], [-1.395, 2.117, 24.845], [-1.392, 4.957, 24.858], [-10.644, 2.117, 24.845], [-10.646, 4.957, 24.858], [-6.019, 0.698, 24.875], [-6.019, 3.553, 24.881], [0.001, 0.719, 26.635], [0.002, 3.523, 26.64], [-4.633, 2.131, 26.655], [-4.628, 4.965, 26.674], [-7.404, 2.131, 26.656], [-7.409, 4.967, 26.674], [-9.899, 2.114, 27.4], [-9.908, 4.962, 27.436], [-2.138, 2.114, 27.4], [-2.129, 4.962, 27.437]]}}], "notes_on_the_results": {"notes": ["at hole barriers under 0.02 eV the Fermi level is inside r²SCAN's own valence band, whose holes may hold the barrier up", "the search could add or remove atoms at the chemical potentials given, as if from a reservoir, and the interface energy includes what that gained; had the two crystals been their only source, with pure elements left over, the same cells would give 1.04 J/m², or less if those elements reacted in turn"]}, "run_times": ["structure search with the learned potential PET-MAD, 2 runs (162 to 240 atoms): 912 to 1,555 s each on 16 vCPUs (AMD EPYC).", "r²SCAN relaxation in our DFT code (240 atoms): 1,008 s on 60 vCPUs (AMD EPYC).", "r²SCAN single point in our DFT code (240 atoms): 914 s on 60 vCPUs (Intel Xeon).", "r²SCAN relaxation in our DFT code (162 atoms): 614 s on 16 vCPUs (Intel Xeon).", "r²SCAN single point in our DFT code (162 atoms): 331 s on 60 vCPUs (Intel Xeon)."]}